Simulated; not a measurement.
{"formula": "K2CrNpSe4", "space_group": "P2/m", "property": "magnetic ground state among collinear orders", "method": {"name": "r²SCAN+rVV10", "program": "dft", "known_error": "On compounds of Ce, Yb and the actinides in our tests, it told rightly whether a magnet has a net moment or is an antiferromagnet in 29 of 41, and gave moments to 30 of 43 that have no magnetic order."}, "notes": ["The moments are spins alone, and a site's is that within a sphere whose radius is about 0.4 of its atom's shortest bond.", "A label such as Se1 counts that element's sites, in the structure's order.", "The values with spin–orbit coupling rest on a further run, with no atom moved and the spins started along c. All the others leave it out. A small change in an actinide's spin doesn't show that the coupling matters little.", "The polarisation is averaged over about 0.1 eV.", "A partly filled 5f shell has several states in r²SCAN, and a calculation can end in one that is up to 0.1 eV per atom above the lowest, with another gap and another ranking of the magnetic orders.", "The moments on neptunium are the spins alone, without the orbital moment, which opposes the spin and is usually as large or larger. The real moments on neptunium, and their order, may be quite different, or they may vanish.", "The ground state's two gaps alone don't show whether spin–orbit coupling has inverted the bands.", "Without a U, r²SCAN+rVV10 can turn an insulating sulfide or selenide with moments into a metal, as r²SCAN did GaV₄S₈ in our tests, though most such metals had no gap in HSE06 either.", "r²SCAN+rVV10 can give a metal moments that are too large, or that the real one lacks, and can choose the wrong order."], "caution": "Some of these results are doubtful; see the notes after them.", "values": {"magnetic_order": "ferromagnetic", "kind_of_order_is_decided_in_this_method": false, "net_moment_μB_per_formula_unit": 7.0, "magnetisation_T": 0.38, "site_moments_μB": {"Cr": 3.22, "Np": 3.58, "Se1": -0.1, "Se2": -0.08}, "spin_polarisation_at_fermi_level_percent": 100, "whole_band_gap_of_the_insulating_spin_eV": 2.45, "with_spin_orbit": {"sizes_of_spin_moments_μB": {"Cr": 3.24, "Np": 3.41}, "net_spin_moment_μB_per_formula_unit": 6.87}, "without_it_on_the_same_k_points": {"sizes_of_spin_moments_μB": {"Cr": 3.23, "Np": 3.58}, "net_spin_moment_μB_per_formula_unit": 7.0}, "list_of_orders": [{"order": "spins opposed in half of the Cr–Np pairs at 4.05 Å, all of the Cr–Cr pairs at 4.07 Å and half of the Cr–Np pairs at 7.89 Å", "energy_meV_per_magnetic_atom": -11.1}, {"order": "spins opposed in half of the Cr–Np pairs at 4.05 Å, none of the Cr–Cr pairs at 4.07 Å and half of the Cr–Np pairs at 7.89 Å", "energy_meV_per_magnetic_atom": -4.4}, {"order": "parallel spins", "energy_meV_per_magnetic_atom": 0}, {"order": "spins opposed in all of the Cr–Np pairs at 4.05 Å, none of the Cr–Cr pairs at 4.07 Å and none of the Cr–Np pairs at 7.89 Å", "energy_meV_per_magnetic_atom": 22}, {"order": "Cr opposed to Np (spins opposed in all of the Cr–Np pairs at 4.05 Å, none of the Cr–Cr pairs at 4.07 Å and all of the Cr–Np pairs at 7.89 Å)", "energy_meV_per_magnetic_atom": 22}]}, "structure": {"cell": {"a": 6.998, "b": 4.071, "c": 7.911, "beta": 107.61}, "sites": [["K", "1a", 0, 0, 0], ["K", "1e", 0.5, 0.5, 0], ["Cr", "1f", 0, 0.5, 0.5], ["Np", "1g", 0.5, 0, 0.5], ["Se", "2m", 0.2067, 0, 0.6924], ["Se", "2n", 0.2409, 0.5, 0.2959]], "relaxed_in": "r²SCAN+rVV10", "starting_structure": "a calculated one from the Alexandria database"}, "ground_state": {"method": "r²SCAN+rVV10", "program": "dft", "energy_above_hull_meV_per_atom": 72}, "notes_on_the_results": {"notes": ["By their coarse meshes of k-points, the list's energies can be several meV off.", "The magnetic order is undecided, since the states that were compared may fill their orbitals differently. The values are for the one that ends lowest.", "This is the lowest state found from eight collinear starts. The list's distances and energies, per Cr or Np atom, are from rougher runs with fewer k-points, on the structure relaxed from parallel spins. With the two compared states relaxed and with the full k-points, the best other state lies 13.0 meV per Cr or Np atom higher. The list leaves out further states, from −3.0 up.", "The list has an opposed order 11.1 meV per Cr or Np atom below parallel spins, and no final run has, so they probably reached different fillings of the orbitals. So the order is in doubt, and the final runs' difference needn't be a coupling of the spins.", "It is a half-metal, with its gap in the minority spin. r²SCAN puts the filled 5f levels of neptunium too high and the empty ones too low, which can close a gap, and then makes its magnetic order and spin polarisation unreliable."]}}